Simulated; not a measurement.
{"formula": "La2Zn4GeSi3", "space_group": "P-4m2", "property": "orbital make-up of the electronic states", "method": {"name": "r²SCAN, with Löwdin's projections of the states", "program": "our DFT code", "known_error": "In our tests on 61 crystals, our DFT code and VASP agreed within 0.05 eV on a centre and 1 point on a share nine times in ten, but another choice of orbitals often changes a share by 10 to 60% of itself, and typically moves a centre by 0.1 eV, or by 0.3 for an early metal's d and 0.7 for a metal's p."}, "notes": ["Our DFT code projects the states on free atoms' orbitals, made orthogonal by Löwdin's method, and our own script averages over energy, so counts and shares are approximate.", "A shell's centre is the mean energy of the middle 80% of its filled states, over all its element's atoms, and its marks are the means around their 10% and 90% points. Its count includes its share of the bonds, so a formally empty shell has one too.", "In our tests against measurement (in arXiv:1505.05245 and arXiv:2007.11150), r²SCAN put the d states of Zn and Cd 1.6 to 3.2 eV too high.", "Energies are from the Fermi level, and states are counted down to −12 eV, or −17 for La 5d, Zn 3d, Ge 4s, Ge 4p and Si 3p. A shell may have gaps between its marks, so its centre is a mean and needn't be a level. Weight in a distant band can pull a mark far out, and the centre too.", "Densities of states are of both spins, and are converged to about 5%, except beside narrow peaks and in dips. Those at the Fermi level are averaged over about 0.1 eV, so beside a steep edge they take in its tail.", "The rest of the states lies in shells that aren't named, such as most elements' outer s, or in no orbital, as between the atoms. Most metals' empty p shells aren't projected on, so their neighbours' counts and shares take in part of that weight.", "The d shell of La is wide enough to take in part of the neighbours' states, so its weight in the filled states and at the Fermi level can be too high.", "The f shell of La is empty in the free atom, so its count is mixed in from other states, and its weight in the filled states and at the Fermi level depends much on the projection."], "values": {"filled_shells": {"La 5d": {"electrons_per_atom": 2.3, "centre_eV": -3.53, "lower_mark_eV": -8.8, "upper_mark_eV": -1.0}, "La 4f": {"electrons_per_atom": 0.2, "centre_eV": -1.84, "lower_mark_eV": -5.6, "upper_mark_eV": -0.3}, "Zn 3d": {"electrons_per_atom": 9.9, "centre_eV": -8.27, "lower_mark_eV": -8.6, "upper_mark_eV": -7.8}, "Ge 4s": {"electrons_per_atom": 1.6, "centre_eV": -8.87, "lower_mark_eV": -11.4, "upper_mark_eV": -3.2}, "Ge 4p": {"electrons_per_atom": 3.1, "centre_eV": -3.72, "lower_mark_eV": -8.2, "upper_mark_eV": -1.1}, "Si 3p": {"electrons_per_atom": 3.5, "centre_eV": -3.46, "lower_mark_eV": -7.1, "upper_mark_eV": -1.2}}, "states_at_the_fermi_level_per_eV_per_atom": 0.26, "mean_states_per_eV_per_atom_in_ranges_from_the_fermi_level": {"−1.5 to 0 eV": 0.23, "−0.3 to 0 eV": 0.21, "0 to 0.3 eV": 0.3, "0 to 1.5 eV": 0.71}, "shares_at_the_fermi_level_percent": {"La 5d": 30, "Si 3p": 20, "La 4f": 10, "Ge 4p": 10, "Ge 4s": 2, "Zn 3d": 1, "the rest": 26}, "states_at_the_fermi_level_per_eV_per_atom_of_its_element": {"La 5d": 0.4, "La 4f": 0.13, "Zn 3d": 0.009, "Ge 4s": 0.053, "Ge 4p": 0.25, "Si 3p": 0.18}}, "structure": {"cell": {"a": 4.388, "c": 9.908}, "sites": [["La", "2g", 0, 0.5, 0.2524], ["Zn", "1a", 0, 0, 0], ["Zn", "1b", 0.5, 0.5, 0], ["Zn", "2g", 0, 0.5, 0.6266], ["Ge", "1c", 0.5, 0.5, 0.5], ["Si", "1d", 0, 0, 0.5], ["Si", "2g", 0, 0.5, 0.8695]], "relaxed_in": "r²SCAN", "starting_structure": "a calculated one from the Alexandria database"}, "ground_state": {"method": "r²SCAN", "program": "our DFT code", "energy_above_hull_meV_per_atom": 57, "magnetic_order": "none"}, "notes_on_the_results": {"notes": ["Within 1.5 eV of the Fermi level the density of states, per eV and atom and averaged over about 0.1 eV, is highest (1.51) at the upper end of that range. Within 1.5 eV of the Fermi level it is lowest (0.15) at −0.30 eV."]}, "run_times": {"this_property": ["Our DFT code, r²SCAN single point with density of states (10 atoms, 256 k-points, 1,575-point k-mesh for the density of states): 16 s on 16 vCPUs (AMD EPYC)."]}}